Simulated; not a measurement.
{"formula": "NbVCoPt", "space_group": "Pmmm", "property": "orbital make-up of the electronic states", "method": {"name": "r²SCAN, with Löwdin's projections of the states", "program": "our DFT code", "known_error": "In our tests on 61 crystals, our DFT code and VASP agreed within 0.05 eV on a centre and 1 point on a share nine times in ten, but another choice of orbitals often changes a share by 10 to 60% of itself, and typically moves a centre by 0.1 eV, or by 0.3 for an early metal's d and 0.7 for a metal's p."}, "notes": ["Our DFT code projects the states on free atoms' orbitals, made orthogonal by Löwdin's method, and our own script averages over energy, so counts and shares are approximate.", "A shell's centre is the mean energy of the middle 80% of its filled states, over all its element's atoms, and its marks are the means around their 10% and 90% points. Its count includes its share of the bonds, so a formally empty shell has one too.", "Energies are from the Fermi level, and states are counted down to −12 eV, or −17 for Nb 4d and V 3d. A shell may have gaps between its marks, so its centre is a mean and needn't be a level. Weight in a distant band can pull a mark far out, and the centre too.", "Densities of states are of both spins, and are converged to about 5%, except beside narrow peaks and in dips. Those at the Fermi level are averaged over about 0.1 eV, so beside a steep edge they take in its tail.", "The rest of the states lies in shells that aren't named, such as most elements' outer s, or in no orbital, as between the atoms. Most metals' empty p shells aren't projected on, so their neighbours' counts and shares take in part of that weight.", "These states are calculated without spin–orbit coupling, which would split Pt 5d.", "The remaining notes are on the crystal's structure and ground state.", "r²SCAN puts the magnetic metals Cr, Fe and Co too low in energy beside many of their compounds, so one that has been made can seem unstable, most of all where that element is among its competing phases.", "r²SCAN can give a metal moments that are too large, or that the real one lacks, and can choose the wrong order."], "caution": "The crystal's structure or ground state is in some doubt; see the notes after the results.", "values": {"filled_shells": {"Nb 4d": {"electrons_per_atom": 4.4, "centre_eV": -2.73, "lower_mark_eV": -5.6, "upper_mark_eV": -0.6}, "V 3d": {"electrons_per_atom": 3.9, "centre_eV": -1.84, "lower_mark_eV": -4.9, "upper_mark_eV": -0.4}, "Co 3d": {"electrons_per_atom": 7.8, "centre_eV": -2.12, "lower_mark_eV": -4.2, "upper_mark_eV": -0.8}, "Pt 5d": {"electrons_per_atom": 8.8, "centre_eV": -4.42, "lower_mark_eV": -5.6, "upper_mark_eV": -2.0}}, "states_at_the_fermi_level_per_eV_per_atom": 0.63, "mean_states_per_eV_per_atom_in_ranges_from_the_fermi_level": {"−1.5 to 0 eV": 1.15, "−0.3 to 0 eV": 0.66, "0 to 0.3 eV": 0.7, "0 to 1.5 eV": 0.89}, "shares_at_the_fermi_level_percent": {"V 3d": 36, "Nb 4d": 28, "Co 3d": 17, "Pt 5d": 8, "the rest": 11}, "states_at_the_fermi_level_per_eV_per_atom_of_its_element": {"Nb 4d": 0.69, "V 3d": 0.9, "Co 3d": 0.43, "Pt 5d": 0.2}}, "structure": {"cell": {"a": 3.798, "b": 3.835, "c": 3.911}, "sites": [["Nb", "1a", 0, 0, 0], ["V", "1d", 0.5, 0, 0.5], ["Co", "1f", 0.5, 0.5, 0], ["Pt", "1g", 0, 0.5, 0.5]], "relaxed_in": "r²SCAN", "starting_structure": "a calculated one from the Alexandria database"}, "ground_state": {"method": "r²SCAN", "program": "our DFT code", "energy_above_hull_meV_per_atom": 86, "magnetic_order": "antiferromagnetic"}, "notes_on_the_results": {"notes": ["Within 1.5 eV of the Fermi level the density of states, per eV and atom and averaged over about 0.1 eV, is highest (1.64) at −1.25 eV. It stays above half of that from −2.88 to −0.28 eV, which reaches beyond those 1.5 eV. Within 1.5 eV of the Fermi level it is lowest (0.62) at −0.05 eV.", "The remaining notes are on the crystal's structure and ground state.", "In its magnetic order, a distortion strains the crystal by up to 0.2%, which is averaged out in the structure that is given."]}, "run_times": {"this_property": ["Our DFT code, r²SCAN single point with density of states (8 atoms, 441 k-points, 2,448-point k-mesh for the density of states, spin-polarised): 2.1 min on 16 vCPUs (Intel Xeon)."]}}